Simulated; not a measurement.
{"formula": "BaCuIn6", "space_group": "P4/mmm", "property": "Bader charges", "method": {"name": "r²SCAN, with Bader's analysis of the density", "program": "our DFT code", "known_error": "In our tests on over 100 crystals, our DFT code's and VASP's mean charges of an element differed by 0.01 e in the median, and by about 0.3 e at most, in perchlorates, where our DFT code's match a calculation with all the electrons."}, "notes": ["Sites are numbered by element in the order of the structure's list, and are given only where an element's atoms differ by 0.05 e or more.", "A Bader charge is not an oxidation state: in a salt it's usually smaller, and in an alloy it also counts how the atoms share the space.", "Our own script averages the atoms' charges, and gives any maximum of the density on a bond between two like atoms of a non-metal or metalloid to those atoms.", "Electrons between the atoms, as in an electride, count as an atom's unless the density has a maximum there."], "values": {"mean_charges_e": {"Ba": 1.22, "Cu": -0.38, "In": -0.14}, "charges_of_unlike_sites_e": {"In1": -0.42, "In2": 0.0}, "mean_basin_volumes_Å3": {"Ba": 29.3, "Cu": 18.1, "In": 27.4}}, "structure": {"cell": {"a": 4.864, "c": 8.945}, "sites": [["Ba", "1a", 0, 0, 0], ["Cu", "1b", 0, 0, 0.5], ["In", "2h", 0.5, 0.5, 0.156], ["In", "4i", 0, 0.5, 0.3381]], "relaxed_in": "r²SCAN", "starting_structure": "a calculated one from the Alexandria database"}, "ground_state": {"method": "r²SCAN", "program": "our DFT code", "energy_above_hull_meV_per_atom": 26, "magnetic_order": "none"}, "run_times": {"this_property": ["Our DFT code, r²SCAN single point with Bader charges (8 atoms, 392 k-points): 16 s on 4 vCPUs (AMD EPYC)."]}}